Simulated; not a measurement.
{"formula": "KYb(CO3)2", "space_group": "C2/c", "property": "band gap", "method": {"name": "HSE06, without phonons or spin–orbit coupling", "program": "dft", "known_error": "We have no test on such magnets, and in our tests on 44 magnetic insulators of 3d metals HSE06 missed the measured gap by 0.7 eV on average."}, "notes": ["Spin–orbit coupling, which is left out, splits a partly filled f shell, and may change this gap markedly.", "Coordinates of k are in the reciprocal axes of the conventional cell.", "The remaining notes are on the crystal's structure and ground state.", "r²SCAN binds trivalent Yb too weakly, by about 0.6 eV for each Yb atom beyond its usual error, and divalent YbCl₂ by 0.4, in our tests against measurement. It also puts Yb's filled 4f levels too high, which narrows the gap of a compound of divalent Yb or closes it.", "r²SCAN can choose the wrong magnetic order, or give one to a crystal that really has none."], "caution": "The crystal's structure or ground state is in some doubt; see the notes after the results.", "structure": {"cell": {"a": 8.372, "b": 9.444, "c": 6.835, "beta": 110.31}, "sites": [["K", "4e", 0, 0.1235, 0.25], ["Yb", "4e", 0, 0.5926, 0.25], ["C", "8f", 0.232, 0.3763, 0.2538], ["O", "8f", 0.0836, 0.3836, 0.104], ["O", "8f", 0.1727, 0.2302, 0.727], ["O", "8f", 0.2309, 0.0196, 0.6184]], "relaxed_in": "r²SCAN", "starting_structure": "a calculated one from the Materials Project"}, "values": {"band_gap_eV": 4.08, "gap_type": "direct", "valence_top_at": "zone-boundary point k = (0, 1, 0)", "conduction_bottom_at": "zone-boundary point k = (0, 1, 0)", "least_direct_gap_eV": 4.08, "band_gap_with_spin_orbit_eV": null}, "ground_state": {"method": "r²SCAN", "program": "dft", "energy_above_hull_meV_per_atom": 0, "band_gap_eV": 0.56, "band_gap_with_spin_orbit_eV": 0.53, "magnetic_order": "ferromagnetic", "kind_of_order_is_decided_in_this_method": false}, "notes_on_the_results": {"notes": ["Both edges belong to the minority spin.", "The conduction bands are as low at a point near k = (0, 0.8, 0), to within 0.01 eV.", "HSE06 with spin–orbit coupling isn't set up here for magnets. The change that the coupling makes in r²SCAN would leave a gap of 4.05 eV, but what it does to this partly filled shell there needn't hold in HSE06.", "The remaining notes are on the crystal's structure and ground state.", "The magnetic order is undecided, since the lowest states are too close to rank with confidence."]}, "run_times": {"this_property": ["HSE06 single point with band energies (20 atoms, 45 k-points, bands at 8 k-points, spin-polarised): 9.9 min on 16 vCPUs (AMD EPYC)."]}}